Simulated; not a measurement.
{"formula": "Y3CuO6", "space_group": "P-1", "property": "point defect", "of": {"defect": "O vacancy", "site": ["O", "2i", 0.4798, 0.7428, 0.9788]}, "method": {"name": "DD-RSH-CAM supercell at one k-point, with the atoms held where r²SCAN left them after a search in PBEsol, and corrected for its size", "program": "VASP 6.6.1, with our DFT code for the band gap and the permittivities, and pydefect 0.10.1 for the correction", "known_error": "Seven anion vacancies' levels were 0.2 eV from measured ones on average."}, "notes": ["The remaining notes are on the crystal's structure and ground state.", "In our tests on oxides and fluorides of Cu or Ag that is beyond divalent, the gap in r²SCAN was typically 45 to 65% narrower than HSE06's, which may itself be too wide."], "caution": "Some of these results are doubtful; see the notes after them.", "structure": {"cell": {"a": 3.579, "b": 5.394, "c": 6.826, "alpha": 91.11, "beta": 102.29, "gamma": 91.53}, "sites": [["Y", "1a", 0, 0, 0], ["Y", "2i", 0.3908, 0.468, 0.73], ["Cu", "1b", 0, 0, 0.5], ["O", "2i", 0.1236, 0.8049, 0.302], ["O", "2i", 0.1499, 0.2904, 0.388], ["O", "2i", 0.4798, 0.7428, 0.9788]], "relaxed_in": "r²SCAN", "starting_structure": "a calculated one from the Open Quantum Materials Database"}, "values": {"host_band_gap_eV": 3.57, "stable_charges": null, "transition_levels": [{"charges": "+2/+1", "above_valence_band_eV": null, "below_conduction_band_eV": null}, {"charges": "+1/0", "above_valence_band_eV": null, "below_conduction_band_eV": null}]}, "ground_state": {"method": "r²SCAN", "program": "our DFT code", "energy_above_hull_meV_per_atom": 20, "magnetic_order": "none"}, "notes_on_the_results": {"notes": ["Charges from +2 to 0 were calculated, in a supercell of 60 atoms whose images lie 9.9 Å apart. There, at one mean-value k-point, away from Γ, VASP relaxed seven defect structures with PBEsol, and then, with r²SCAN, the best at each charge that the defect held. A relaxation stops, often at its first step in the second functional, once it is predicted to gain under 4 meV more in the first or 8 meV in the second, and that gain is counted. One that runs out of steps may have up to 50 meV left. The size correction (after Kumagai and Oba) uses a static permittivity of 12 to 21 by axis. Of three sites it is on the one that is lowest at a charge of +2, by 0.80 and 0.94 eV in PBEsol. Its other charges were started only there, and on another site its levels may differ.", "VASP then ran DD-RSH-CAM on two of the defect's structures and on the perfect cell, with the atoms held. Those are the states that were stable in r²SCAN or might become so, and the hybrid hasn't tested any other charge. The valence-band top is the perfect cell's highest level, moved by r²SCAN's step from its k-point to the true top, and the gap of 3.6 eV is DD-RSH-CAM's by our DFT code. DD-RSH-CAM's share of exact exchange falls from 100% at short range to 19% at long range, which is the inverse of the crystal's electronic permittivity, and is half way between at 0.3 Å. In our tests DD-RSH-CAM gives Cu₂O its measured gap, but makes those of CuCl, CuBr and CuI 0.5 to 0.8 eV too wide.", "As the Fermi level rises through the gap, the defect's charge seems to go from +2 to +1, then 0. (+2/+1) isn't settled, and came out 0.20 eV above the valence-band top and 3.37 eV below the conduction-band bottom. (+1/0) isn't settled: at a charge of 0, a further electron may well be held like the one before it, but this method can't show by how much. It isn't known whether the defect can turn negative.", "Counting from the valence-band top, the study from r²SCAN's energies, in HSE06's gap of 2.3 eV, has (+2/+1) at 1.33 eV; (+1/0) not settled. That puts (+2/+1) 0.93 eV below HSE06's conduction-band bottom. That study's energy at a charge of +1 isn't plain r²SCAN's, whose self-interaction tends to spread a carrier. The trapped electron's energy is taken from its orbital, as calculated in the same structure without that carrier. Not all of that study's levels are settled.", "At a charge of +2, its 4 nearest Y (at first 2.20 to 2.28 Å away) move about 0.3 Å outwards, and its nearest O (at first 2.65 Å away) moves about 0.35 Å inwards. At a charge of +1, with one unpaired electron and 54% of the atoms' spin on six Cu, its 4 nearest Y (at first 2.20 to 2.28 Å away) move about 0.3 Å outwards, and its nearest O (at first 2.65 Å away) moves about 0.3 Å inwards.", "At a charge of +1, DD-RSH-CAM leaves a force of 1.2 eV/Å, net of any in the perfect cell, on an atom, so that state might gain up to some tenths of an eV by relaxing. With self-interaction taken out, the study in r²SCAN traps an electron 0.93 eV from the conduction-band bottom, at a charge of +1. Methods can differ by half an eV or more on such a carrier, even on one structure.", "At a charge of +1 the host's own atoms have taken moments in the hybrid, which the runs without spin lack. That can make it far too stable, so these levels and energies can't be trusted. That near the valence-band top, and at so high a charge, (+2/+1) may not lie in the gap at all, given the error of the correction for the cell's size."]}, "run_times": {"this_property": ["Our DFT code, r²SCAN DFPT permittivity and Born charges with their ground state (10 atoms, 192 k-points, further k-points of its own for the field's response): 23 s on 16 vCPUs (AMD EPYC).", "Our DFT code, RPA@r²SCAN dielectric matrix at one q-point with its ground state (10 atoms, 4 k-points, 1,155 empty bands, 150 eV screening cutoff): 15 s on 16 vCPUs (AMD EPYC).", "Our DFT code, DD-RSH-CAM single point (10 atoms, 128 k-points): 2.1 min on 16 vCPUs (AMD EPYC).", "Our DFT code, DD-RSH-CAM's screened stand-in single point with band energies (10 atoms, 128 k-points, bands at 1 k-point): 2.2 min on 16 vCPUs (AMD EPYC).", "Our DFT code, r²SCAN single point (10 atoms, 84 k-points): 9 s on 4 vCPUs (AMD EPYC).", "Our DFT code, HSE06 single point with band energies (10 atoms, 128 k-points, bands at 1 k-point): 2.6 min on 16 vCPUs (AMD EPYC).", "Our DFT code, r²SCAN single point with band energies (10 atoms, 144 k-points, bands at 4 k-points): 10 s on 4 vCPUs (AMD EPYC).", "Our DFT code, r²SCAN DFPT Γ-point phonons, permittivity and Born charges with their ground state (10 atoms, 192 k-points, further k-points of its own for the field's response): 38 s on 16 vCPUs (Intel Xeon).", "pydefect, finite-size charge corrections, 18 runs: 2 to 4 s each on 4 vCPUs, summing to 47 s.", "Its runs, timed or not, include those on the perfect crystal, and the semilocal search for the defect's structures."]}}